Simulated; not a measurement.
{"material": "amorphous Al₅₄Lu₄₆ oxynitride with 19% N", "family": "amorphous high-κ oxides", "design": {"base": "Al", "second": "Lu", "second_percent": 46, "third": null, "third_percent": 0, "fourth": null, "fourth_percent": 0, "nitrogen": 19}, "nominal_atomic_percent": {"Al": 22.79, "Lu": 19.41, "N": 10.98, "O": 46.82}, "method": "The learned potential PET-MAD-S 1.6 cooled 6 melts of about 100 atoms (starting temperature 3900 to 4100 K) at 85 to 91 K/ps, with its pressure corrected to DFT's, to 45% of their starting temperature, and then to 300 K in a few ps. r²SCAN+rVV10 then relaxed each glass's atoms and volume at 0 K. Springs kept the hot anions from pairing. So fast a quench leaves more disorder than a real glass has, and the composition may really crystallise or unmix. VASP then calculated the cells in r²SCAN+rVV10 at one k-point, without spin. A cell counts as relaxed if no force is over 0.15 eV/Å. A learned potential proposes how the ions follow a strain or a field, and directions in which it slides are pinned. That can leave one cell's modulus a fifth too high. The moduli are Voigt's averages, an upper bound. Neighbours are counted within 1.32 times the cation's usual distance to its three nearest anions, and their means are over the cations. The mean bond length averages each kind of bond's median. The formation energy is from the elements' crystals and molecules, whose runs had their own cutoff and k-meshes, with no correction. The electrons' responses are plain r²SCAN's. The spectrum is of independent electrons on a finer mesh, with the empty bands raised by HSE06's shift. Tauc's line is fitted where α is 30,000 to 200,000 per cm, and no gap is given where it ends well below the cells' lowest transitions. The index is at 633 nm, from ε∞ in a finite field, with that spectrum's dispersion.", "check_against_measurements": {"summary": "Against measurements on dense films and bulk glasses of oxides and oxynitrides, this method's mean error, and its root-mean-square error in a change, were: density 1% low and 5% (45 cases); Young's modulus 18% low and 21% (29 cases); index 1% high and 3% (34 cases); dielectric constant κ 3% low and 37% (76 cases); Tauc gap 13% low and 23% (31 cases, and 1 with no value). Over amorphous materials of all sorts, they were 1% high and 2% for 50 bond lengths, and 1% high and 13% for 53 coordination numbers. No formation energy or thermal conductivity was compared.", "properties": {"density": {"bar": "met", "least_change_taken_as_resolved": "12%"}, "Young's modulus": {"bar": "missed, with an error in a change of 21% (23% among films), against a bar of 11% and 64% for predicting no change", "least_change_taken_as_resolved": "26%"}, "refractive index": {"bar": "missed, with an error in a change of 4.1% among films, against a bar of 3.5% and 19% for predicting no change", "least_change_taken_as_resolved": "7%"}, "dielectric constant κ": {"bar": "missed, with an error in a change of 37% (45% among films), against a bar of 15% and 90% for predicting no change", "least_change_taken_as_resolved": "57%"}, "Tauc gap": {"bar": "missed, with an error in a change of 23%, against a bar of 9% and 39% for predicting no change", "least_change_taken_as_resolved": "26%"}, "mean bond length": {"bar": "missed, with an error in a change of 2.7% among films, against a bar of 2% and 22% for predicting no change", "least_change_taken_as_resolved": "4%"}, "mean coordination number": {"bar": "missed, with an error in a change of 13% (15% among films), against a bar of 10% and 69% for predicting no change", "least_change_taken_as_resolved": "17%"}}}, "density_g_per_cm3": {"mean": 6.377, "standard_error": 0.057, "cells": 6}, "youngs_modulus_gpa": {"mean": 138.063, "standard_error": 3.682, "cells": 6}, "refractive_index": {"mean": 1.927, "standard_error": 0.005, "cells": 4}, "static_dielectric_constant": {"mean": 11.709, "standard_error": 0.131, "cells": 4}, "tauc_gap_ev": {"mean": 4.445, "standard_error": 0.052, "cells": 4}, "mean_coordination": {"mean": 5.031, "standard_error": 0.032, "cells": 6}, "mean_bond_length_angstrom": {"mean": 2.059, "standard_error": 0.004, "cells": 6}, "formation_energy_ev_per_atom": {"mean": -3.06, "standard_error": 0.009, "cells": 6}, "reuss_lower_bound_on_youngs_modulus_gpa": 124.544, "neighbours": {"Al": {"N": {"number": 1.146, "median_distance_angstrom": 1.854}, "O": {"number": 3.022, "median_distance_angstrom": 1.795}}, "Lu": {"N": {"number": 0.949, "median_distance_angstrom": 2.295}, "O": {"number": 5.094, "median_distance_angstrom": 2.252}}, "N": {"Al": {"number": 2.379, "median_distance_angstrom": 1.854}, "Lu": {"number": 1.682, "median_distance_angstrom": 2.295}}, "O": {"Al": {"number": 1.468, "median_distance_angstrom": 1.795}, "Lu": {"number": 2.113, "median_distance_angstrom": 2.252}}}, "spectrum": {"note": "Near and below the gap it includes the defect states that so fast a quench leaves.", "photon_energy_ev": [3.4, 3.9, 4.4, 4.9, 5.4, 5.9, 6.4, 6.9, 7.4], "epsilon_2": [0.0, 0.016, 0.061, 0.16, 0.41, 0.89, 1.39, 1.985, 2.681]}, "notes_on_the_results": {"remarks": ["HSE06's highest filled and lowest empty levels at Γ, which may be a defect's, lie 3.93, 4.04, 3.83, 3.86 eV apart in the cells. It puts the six levels on each side of the gap 1.00 eV further apart, on average, than r²SCAN does.", "Tauc's line is fitted to the cells' mean r²SCAN spectrum of independent electrons, raised by that much, where α is 30,000 to 200,000 cm⁻¹. α first reaches 10,000 cm⁻¹ at 4.65 eV and 100,000 cm⁻¹ at 5.85 eV.", "The cells' own indices are 1.941, 1.923, 1.919, 1.924, and those cells' mean density is 6.431 g/cm³."]}, "run_times": ["melt and quench on the learned potential PET-MAD-S 1.6 (with VASP's single points, to correct its pressure), 6 runs (97 to 102 atoms): 7,724 to 9,796 s each on 4 vCPUs (AMD EPYC).", "r²SCAN+rVV10 relaxation in VASP, 6 runs (97 to 102 atoms): 1,129 to 4,183 s each on 16 vCPUs (AMD EPYC, Intel Xeon).", "r²SCAN response to a field in VASP, 4 runs (97 to 102 atoms): 2,115 to 3,963 s each on 16 vCPUs (AMD EPYC, Intel Xeon).", "r²SCAN+rVV10 force constants in VASP, 4 runs (97 to 102 atoms): 781 to 1,633 s each on 16 vCPUs (AMD EPYC).", "r²SCAN+rVV10 elastic constants in VASP, 6 runs (97 to 102 atoms): 1,300 to 2,760 s each on 16 vCPUs (AMD EPYC, Intel Xeon).", "HSE06 levels in VASP, 4 runs (97 to 102 atoms): 319 to 799 s each on 16 vCPUs (AMD EPYC, Intel Xeon).", "r²SCAN optical spectrum in VASP, 4 runs (97 to 102 atoms): 948 to 1,978 s each on 16 vCPUs (AMD EPYC, Intel Xeon)."]}